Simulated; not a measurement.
{"step": "CH2OH* → CH2* + OH*", "face": "NiAl(110)", "about": "Part of a network of reactions for the thermal atomic layer deposition of NiAl on itself. The slab was cut from the crystal at rev-vdW-DF2's lattice (a = 2.881 Å), and is 6.2 Å thick, with its lowest 50% of atoms held and Al and Ni outermost. In rev-vdW-DF2 it had the lowest surface energy of 8 endings of 5 low-index faces that aren't polar, each in its smallest cell, at chemical potentials midway between those of the film's equilibria with its two neighbouring solids. In rev-vdW-DF2's tests of this slab with Cl, CO and an adatom, a finer k-mesh than the energies' moved an energy of adsorption by up to 0.02 eV (1.2%), a wider cell (where the site was the same) by 0.01 eV (1.1%), and more held layers by 0.04 eV (2.9%), where the percentages are of those energies' mean size.", "method": "Plane-wave PAW DFT in our DFT code. rev-vdW-DF2 made the structures and vibrations, from starts that learned potentials proposed, and r²SCAN+rVV10, optB88-vdW and RPBE are single points on those structures. optB88-vdW is close kin to rev-vdW-DF2, so their agreement shows little, and RPBE has no dispersion, so it binds large fragments too weakly. A star marks what is adsorbed. Each fragment is alone in its cell on a clean face, where a film that grows is crowded and rough. Energies are electronic, with no zero-point energy unless they say so. The slab is Al32Ni32, with its lowest 32 atoms held, in a cell of 0.94 nm² by 22.5 Å, with a dipole correction. Its k-mesh is 2×2 shifted for structures and 3×3 for energies, which are extrapolated from a Gaussian smearing of 0.2 eV. Each energy had a search for lower electronic states. rev-vdW-DF2's also tested for a magnet, and the other methods have spin only where it found one. Wavenumbers are with the slab held still, so by the reduced mass the stretch of a bond to one of its atoms is too low, by up to about half where that atom is much the lighter. Reactants and products are each at their lowest found, and apart, from runs that aren't among those timed here. Atoms count as bonded within 1.22 times the sum of their covalent radii plus 0.1 Å, and hollows of different stacking aren't told apart.", "search": "The learned potential PET-MAD began 18 scans and 40 guesses with the bonds half made, and refined the lowest, which it also tried at 24 other places. Another learned potential climbed from 32 copies of the lowest tops. DFT tried 4 of the lowest paths, and a lower one may exist. Moves between sites and conformers are taken to be faster than the step. One calculator jumped between all these structures, which is the likely cause of any warning on its trajectory's energy.", "known_errors": ["Against 15 barriers of small molecules on Ru, Rh, Ir and NiAl, derived from measurements (three are those of functionals that match molecular beams, one of them RPBE), the mean absolute error was 0.41 eV (46% of the mean size) in rev-vdW-DF2, 0.50 (55%) in r²SCAN+rVV10, 0.35 (39%) in optB88-vdW and 0.16 (18%) in RPBE. On average rev-vdW-DF2 put the 7 from the gas 0.56 eV (77%) too low, the 5 splittings on the surface 0.29 eV (31%) too low and the 3 recombinations 0.28 eV (22%) too high. In rev-vdW-DF2, 29 differences between them of over 0.2 eV (0.87 on average) were 58% off, and 86% had the right sign. So rev-vdW-DF2 missed our pass mark (0.2 eV and 25%, with differences under 50% off and 85% right in sign). RPBE met it. Trends between faces are barely tested. No measured case had a halogen, a precursor or a large ligand, or was on Mo or a silicide.", "A random 162 steps were searched again on PET-MAD alone, about three times as hard and from another seed. In rev-vdW-DF2 its top was over 0.1 eV lower (about 14% of a typical barrier) in 24, and that much higher in 11. Only 10 of the lower ones were converged saddles that lead to the products, and those were at most 0.5 eV lower.", "As a test of the program alone, VASP made r²SCAN+rVV10 single points on the same structures for 1099 steps of smaller fragments without spin. Its barriers differed from our DFT code's by a mean 0.004 eV (0.6% of their mean size), and by at most 0.03."], "outcome": "The top is a saddle that was converged on DFT's forces, with a negative curvature along its mode. DFT relaxations from its two sides gave the structures before and after it. Those could stop at 0.05 eV/Å, so either may be a shelf and no true minimum.", "top_above_the_reactants_eV": {"rev-vdW-DF2": 0.51, "r²SCAN+rVV10": 0.53, "optB88-vdW": 0.48, "RPBE": 0.53, "range": "0.05 eV, 10% of their mean size (0.05 eV without RPBE)"}, "reaction_energy_eV": {"rev-vdW-DF2": -0.55, "r²SCAN+rVV10": -0.64, "optB88-vdW": -0.57, "RPBE": -0.34, "range": "0.30 eV, 57% of their mean size (0.09 eV without RPBE)", "signs": "agree"}, "rates": {"about": "By transition-state theory, at kT/h over the highest in free energy of the top and the two sides, with no tunnelling, diffusion or count of equivalent paths. Where two fragments meet, a constant is per site, and is to be multiplied by both coverages. The adsorbate's atoms vibrate harmonically on a rigid slab, with imaginary modes and those under 50 cm⁻¹ raised to that, which understates the entropy of what is loosely bound.", "°C": [200, 300, 400], "forward": {"rev-vdW-DF2_zero_point_change_to_the_top_eV": -0.12, "rev-vdW-DF2_prefactor_over_the_top_at_300_°C_per_s": "1.2e+13", "log10_rate_constant_per_s": {"rev-vdW-DF2": [8.8, 9.6, 10.2], "r²SCAN+rVV10": [8.5, 9.4, 10.0], "optB88-vdW": [9.1, 9.9, 10.4], "RPBE": [8.6, 9.4, 10.1], "range": [0.6, 0.5, 0.4], "range_without_RPBE": [0.6, 0.5, 0.4]}}, "backward": {"rev-vdW-DF2_zero_point_change_to_the_top_eV": 0.04, "rev-vdW-DF2_prefactor_over_the_top_at_300_°C_per_s": "7.2e+12", "log10_rate_constant_per_s": {"rev-vdW-DF2": [1.2, 3.2, 4.7], "r²SCAN+rVV10": [-0.1, 2.2, 3.7], "optB88-vdW": [1.2, 3.3, 4.7], "RPBE": [3.2, 4.9, 6.1], "range": [3.3, 2.7, 2.4], "range_without_RPBE": [1.3, 1.1, 1.0]}}}, "in_rev-vdW-DF2": {"apart": {"CH2OH*": "C to 1 Ni; O to 1 Al", "CH2*": "C to 1 Al and 2 Ni", "OH*": "O to 2 Al"}, "along_the_path": {"before": {"eV_against_the_top_on_the_structures_mesh": -0.51, "parting_C1–O4_Å": 1.52, "bonded": "C to 1 Ni; O to 1 Al"}, "top": {"eV_against_the_top_on_the_structures_mesh": 0.0, "parting_C1–O4_Å": 2.11, "bonded": "C to 1 Al and 1 Ni; O to 1 Al"}, "after": {"eV_against_the_top_on_the_structures_mesh": -0.91, "parting_C1–O4_Å": 3.18, "bonded": "C to 1 Al and 2 Ni; O to 1 Al"}}, "at_the_top": {"bonds_to_the_slab_Å": {"C1–Ni(s)": [1.88], "C1–Al(s)": [2.32], "O4–Al(s)": [1.82]}, "own_bonds_Å": {"C1–H2": 1.1, "C1–H3": 1.11, "O4–H5": 0.98}, "bader_charge_e": -1.02, "bader_charges_e": {"C1": -0.43, "H2": 0.09, "H3": 0.01, "O4": -1.23, "H5": 0.54}, "work_function_eV": {"clean": 4.89, "with_it": 4.47}, "d_band_centre_of_the_bonded_atoms_when_clean_eV": -1.53, "largest_move_of_a_slab_atom_Å": 0.19, "wavenumbers_cm-1": "284i 97 111 172 456 488 494 544 659 707 889 1362 2861 3009 3618", "structure_Å": "C1 0.00 0.00 1.57; H2 -0.69 0.28 2.38; H3 1.01 -0.03 2.02; O4 -0.18 -2.06 2.00; H5 0.57 -2.44 2.50; Al(s) 1.63 0.14 -0.08; Ni(s) -0.85 0.23 -0.09; Al(s) -0.09 -2.25 0.19"}}, "run_times": ["a search for a fragment's poses with the learned potential PET-MAD (69 atoms): 130 s on 16 vCPUs (AMD EPYC).", "a search for a step's saddles with the learned potential PET-MAD (69 atoms): 1,157 s on 16 vCPUs (AMD EPYC).", "rev-vdW-DF2 search for a saddle and its ends in our DFT code, with the learned potential PET-MAD choosing the steps, 2 runs (69 atoms): 430 to 541 s each on 16 vCPUs (AMD EPYC).", "rev-vdW-DF2 relaxation of a slab in our DFT code (64 atoms): 23 s on 16 vCPUs (AMD EPYC).", "rev-vdW-DF2 single point on a slab in our DFT code, with a search for lower electronic states, 3 runs (64 to 69 atoms): 11 to 179 s each on 16 vCPUs (AMD EPYC).", "r²SCAN+rVV10 single point on a slab in our DFT code, with a search for lower electronic states, 2 runs (64 to 69 atoms): 71 to 108 s each on 16 vCPUs (AMD EPYC).", "optB88-vdW single point on a slab in our DFT code, with a search for lower electronic states, 2 runs (64 to 69 atoms): 18 to 46 s each on 16 vCPUs (AMD EPYC).", "RPBE single point on a slab in our DFT code, with a search for lower electronic states, 2 runs (64 to 69 atoms): 17 to 36 s each on 16 vCPUs (AMD EPYC).", "searches for saddles and their ends with a learned potential, and not DFT (69 atoms): 22 s on one shared H100.", "rev-vdW-DF2 force constants of an adsorbate by finite differences in our DFT code (69 atoms): 309 s on 16 vCPUs (AMD EPYC)."]}